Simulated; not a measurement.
{"formula": "InTe2Se", "space_group": "P2_1/m", "property": "phonon spectrum", "method": {"name": "harmonic phonons by finite displacements in r²SCAN+rVV10", "program": "The DFT code for the forces and phonopy 4.13 for the interpolation, with our own scripts for the force constants and sums", "known_error": "In our tests on crystals that r²SCAN makes metals without moments, the entropy at 298 K was typically 2% from the measured one and at worst 13% too low (13 crystals), the highest optical frequency at Γ, without any longitudinal shift, typically 4% and at worst 14% (14), and the zone's boundary wasn't tested."}, "notes": ["The force constants are from frozen waves at 8 distinct wavevectors, on a superlattice that is at least 8 Å across. The softest waves were calculated again with more k-points.", "The electrons are smeared by 0.15 eV, which weakens any anomaly that comes from the Fermi surface.", "The sums over the modes are given whether or not the crystal survives to each temperature, and leave out anharmonicity, thermal expansion and the electrons' part.", "The k-points can move a metal's low modes far: in our tests a denser mesh raised one by half in one metal, and made a large imaginary one real in another.", "An instability that the Fermi surface causes between the calculated wavevectors could be missed, as could a weak one to a uniform strain.", "The Debye temperature is that of a Debye spectrum with the same mean frequency, and can lie far from the usual one, which rests on the sound waves.", "Wavevectors q are in the reciprocal axes of the conventional cell.", "The values leave out spin–orbit coupling."], "caution": "Some of these results are doubtful; see the notes after them.", "structure": {"cell": {"a": 4.406, "b": 4.289, "c": 12.587, "beta": 90.52}, "sites": [["In", "2e", 0.1025, 0.25, 0.117], ["Te", "2e", 0.2194, 0.25, 0.3411], ["Te", "2e", 0.2811, 0.25, 0.6391], ["Se", "2e", 0.2726, 0.25, 0.915]], "relaxed_in": "r²SCAN+rVV10", "starting_structure": "a calculated one from the Alexandria database"}, "values": {"has_imaginary_modes": null, "highest_frequency_cm-1": 207, "optical_frequencies_at_gamma_cm-1": [24, 27, 35, 36, 45, 62, 67, 84, 90, 115, 126, 134, 142, 144, 145, 148, 149, 157, 169, 197, 207], "frequencies_at_zone_boundary_cm-1": {"q = (0, 0, 1/2)": [9, 9, 20, 22, 29, 38, 38, 44, 58, 62, 83, 98, 114, 126, 137, 140, 142, 144, 147, 149, 158, 169, 197, 206], "q = (0, 1/2, 1/2)": [35, 35, 55, 55, 71, 71, 78, 78, 83, 83, 91, 91, 105, 105, 122, 122, 135, 135, 150, 150, 171, 171, 201, 201], "q = (1/2, 0, 0)": [36, 39, 52, 58, 63, 72, 77, 78, 78, 79, 85, 86, 104, 105, 113, 121, 134, 138, 150, 157, 162, 176, 200, 205], "q = (0, 1/2, 0)": [36, 36, 54, 54, 73, 73, 78, 78, 83, 83, 90, 90, 105, 105, 122, 122, 133, 133, 150, 150, 171, 171, 201, 201], "q = (1/2, 0, 1/2)": [38, 39, 50, 58, 63, 72, 77, 77, 79, 80, 86, 86, 104, 106, 117, 121, 130, 139, 152, 157, 162, 176, 199, 205], "q = (1/2, 1/2, 0)": [49, 49, 51, 51, 57, 57, 61, 61, 76, 76, 81, 81, 109, 109, 111, 111, 129, 129, 139, 139, 166, 166, 199, 199], "q = (1/2, 1/2, 1/2)": [49, 49, 52, 52, 57, 57, 61, 61, 76, 76, 80, 80, 108, 108, 111, 111, 129, 129, 140, 140, 166, 166, 199, 199]}, "dispersion_cm-1": {"(ζ, 0, 0)": {"ζ = 0": [0, 0, 0, 24, 27, 35, 35, 45, 62, 67, 84, 90, 115, 126, 134, 142, 144, 145, 148, 149, 157, 169, 197, 207], "ζ = 1/8*": [5, 14, 26, 30, 37, 38, 44, 51, 62, 68, 83, 89, 116, 129, 135, 138, 140, 144, 146, 150, 160, 169, 197, 206], "ζ = 1/4*": [18, 28, 40, 41, 44, 54, 63, 64, 68, 73, 80, 86, 118, 124, 125, 135, 140, 140, 141, 151, 167, 168, 197, 206], "ζ = 3/8*": [30, 37, 49, 57, 58, 59, 66, 71, 76, 82, 90, 93, 105, 106, 118, 129, 135, 138, 150, 151, 166, 174, 198, 206], "ζ = 1/2": [36, 39, 52, 58, 63, 72, 77, 78, 78, 79, 85, 86, 104, 105, 113, 121, 134, 138, 150, 157, 162, 176, 200, 205]}, "(0, ζ, 0)": {"ζ = 0": [0, 0, 0, 24, 27, 35, 35, 45, 62, 67, 84, 90, 115, 126, 134, 142, 144, 145, 148, 149, 157, 169, 197, 207], "ζ = 1/8*": [3, 13, 21, 32, 36, 42, 43, 48, 68, 71, 86, 88, 117, 131, 136, 141, 142, 143, 144, 147, 156, 168, 197, 206], "ζ = 1/4*": [24, 24, 27, 42, 43, 58, 63, 66, 77, 79, 83, 89, 122, 125, 131, 133, 137, 140, 146, 148, 158, 167, 198, 205], "ζ = 3/8*": [30, 36, 41, 55, 56, 63, 75, 75, 82, 88, 94, 96, 105, 106, 127, 129, 131, 137, 148, 152, 167, 168, 200, 203], "ζ = 1/2": [36, 36, 54, 54, 73, 73, 78, 78, 83, 83, 90, 90, 105, 105, 122, 122, 133, 133, 150, 150, 171, 171, 201, 201]}, "(0, 0, ζ)": {"ζ = 0": [0, 0, 0, 24, 27, 35, 35, 45, 62, 67, 84, 90, 115, 126, 134, 142, 144, 145, 148, 149, 157, 169, 197, 207], "ζ = 1/8*": [3, 3, 10, 24, 27, 36, 36, 45, 62, 66, 84, 92, 115, 126, 135, 142, 144, 145, 148, 149, 157, 169, 197, 206], "ζ = 1/4*": [6, 6, 19, 22, 25, 37, 37, 45, 62, 63, 83, 95, 114, 126, 136, 141, 143, 144, 147, 149, 157, 169, 197, 206], "ζ = 3/8*": [8, 8, 21, 23, 26, 38, 38, 44, 60, 62, 83, 98, 114, 126, 137, 140, 142, 144, 147, 149, 158, 169, 197, 206], "ζ = 1/2": [9, 9, 20, 22, 29, 38, 38, 44, 58, 62, 83, 98, 114, 126, 137, 140, 142, 144, 147, 149, 158, 169, 197, 206]}}, "density_of_states": {"bin_width_cm-1": 20, "percent_of_modes": [1, 8, 14, 17, 11, 9, 14, 10, 8, 4, 4]}, "mean_frequency_cm-1": 104, "mean_frequency_by_element_cm-1": {"In": 102, "Te": 90, "Se": 135}, "debye_temperature_of_the_mean_frequency_K": 200, "widest_gap_cm-1": 21, "branch_groups": [{"branches": 22, "range_cm-1": [0, 176], "kinetic_energy_percent": {"Te": 54, "Se": 23, "In": 23}}, {"branches": 2, "range_cm-1": [197, 207], "kinetic_energy_percent": {"In": 50, "Se": 43}}], "zero_point_energy_meV_per_atom": 19.4, "vibrational_free_energy_meV_per_atom": {"50 K": 18, "100 K": 10, "200 K": -21, "298 K": -63, "600 K": -236, "1000 K": -526}, "vibrational_entropy_J_per_K_mol_atoms": {"50 K": 9.1, "100 K": 20.9, "200 K": 36.3, "298 K": 45.9, "600 K": 63.1, "1000 K": 75.8}, "isochoric_heat_capacity_J_per_K_mol_atoms": {"50 K": 13.2, "100 K": 20.3, "200 K": 23.6, "298 K": 24.3, "600 K": 24.8, "1000 K": 24.9}, "isochoric_specific_heat_at_298_K_J_per_g_K": 0.217, "mean_on_site_force_constant_N_per_m": {"In": 96, "Te": 70, "Se": 97}, "rms_displacement_along_one_axis_at_298_K_Å": null, "rms_displacement_along_one_axis_at_0_K_Å": null, "rms_displacement_by_axis_at_298_K_Å": null}, "ground_state": {"method": "r²SCAN+rVV10", "program": "dft", "energy_above_hull_meV_per_atom": 85, "magnetic_order": "none"}, "notes_on_the_results": {"notes": ["No mode is imaginary at the wavevectors that were calculated. Between them the interpolation dips to 5i cm⁻¹ in a few modes, which is probably its own error.", "The zone's boundary is listed only where a wave doubles the cell. The softest mode there has 46% of its kinetic energy on Te, 32% on In and 22% on Se, and moves the atoms mostly along a.", "The displacements are unsettled and may be far off, and the sums at 50 to 200 K are less sure than the rest, since they rest on the longest waves, which the interpolation makes too soft.", "A mode at Γ or on the zone's boundary is too soft, beside the calculation's noise, to be sure of its frequency or that it's real.", "The dispersion's lines are in the reciprocal axes of the conventional cell, and run from Γ up to the wave that doubles the primitive cell. A point with * is interpolated, which is least sure for the lowest branches, and can make a real mode imaginary. On a superlattice under 10 Å across, a low mode with * can be off by half or more, as one was in our test of HfVGe. Here the interpolation may well make the lowest modes too soft."]}, "run_times": {"this_property": ["r²SCAN+rVV10 single point, 74 runs: from 21 s (8 atoms, 384 k-points) to 2.0 min (16 atoms, 192 k-points) on 16 vCPUs (AMD EPYC), summing to 76 min.", "phonopy, phonon spectrum and thermal properties from given force constants (8 atoms): 2 s on 4 vCPUs (AMD EPYC).", "phonopy, phonon density of states from given force constants (8 atoms): 2 s on 4 vCPUs (AMD EPYC).", "phonopy, phonon dispersion from given force constants (8 atoms): 2 s on 4 vCPUs (AMD EPYC).", "Together these used 20 vCPU-hours."]}}